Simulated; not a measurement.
{"formula": "KGeBrF2", "space_group": "P2_1/m", "property": "refractive index and optical absorption", "method": {"name": "r²SCAN+rVV10 by independent particles, moved to HSE06's gap, without excitons, local fields, phonons or spin–orbit coupling", "program": "dft", "known_error": "In our tests on 54 crystals with direct gaps over 1.2 eV, it missed the refractive index measured below the gap by 3% on average, while Abbe numbers were about a quarter too high, and absorption near the edge was often only half the measured."}, "notes": ["The onsets rest on HSE06's gap, which is too narrow in such halides, and leave out excitons, which lower a real edge and so take back part of that error. In our tests on five, that gap lay from 1.5 eV under the measured edge of absorption to 0.3 above it.", "Coordinates of k are in the reciprocal axes of the conventional cell.", "The remaining notes are on the crystal's structure and ground state.", "The gap of a halide in r²SCAN+rVV10 is typically 25 to 35% too narrow, by our tests."], "structure": {"cell": {"a": 5.824, "b": 6.087, "c": 6.954, "beta": 109.64}, "sites": [["K", "2e", 0.1192, 0.25, 0.3334], ["Ge", "2e", 0.3498, 0.25, 0.8841], ["Br", "2e", 0.7651, 0.25, 0.8232], ["F", "4f", 0.2347, 0.0363, 0.6911]], "relaxed_in": "r²SCAN+rVV10", "starting_structure": "a calculated one, made by putting other elements into a structure from the Materials Project or the Crystallography Open Database and relaxing it with the learned potential PET-OMat"}, "values": {"refractive_index_at_long_wavelengths": 1.75, "electronic_permittivity": 3.06, "refractive_index_at_589_nm": 1.8, "refractive_index_at_589_nm_by_polarisation": {"nearly perpendicular to the ab plane": 1.63, "along b": 1.7, "at 4° from a": 2.05}, "birefringence_at_long_wavelengths": 0.345, "birefringence_at_589_nm": 0.417, "abbe_number": 19, "onset_of_direct_absorption_at_1_per_μm_eV": 4.63, "onset_above_band_gap_eV": 0.08, "onset_of_direct_absorption_at_10_per_μm_eV": 4.67, "direct_absorption_at_589_nm_per_μm": 0, "efficiency_of_an_ideal_solar_cell_0.5_μm_thick_by_direct_absorption_percent": 0.0}, "ground_state": {"method": "r²SCAN+rVV10", "program": "dft", "energy_above_hull_meV_per_atom": 69, "magnetic_order": "none"}, "notes_on_the_results": {"notes": ["Every transition is moved up by 0.62 eV, which makes the least direct gap 4.62 eV, as in HSE06. The band gap in HSE06 is 4.55 eV, and without phonons nothing is absorbed between the two.", "The transition across r²SCAN+rVV10's least direct gap, at the zone-boundary point k = (0.5, 0, −0.5), is forbidden or nearly so: its Kane energy 2|p|²/m is under 0.01 eV. The first transition at that point whose mean Kane energy is 1 eV or more lies 0.15 eV higher. But absorption is strong just above that gap, so the transition across the least direct gap doesn't describe the edge.", "Some polarisation reaches 1 per μm at 4.62 eV, and at 5.28 eV all of them do, a spread of 0.66 eV. The first polarisation lies along a and the last nearly perpendicular to the ab plane, 87° apart.", "Up to 12 eV, the mean ε₂, smoothed by 0.1 eV, has 5 peaks, of which the lowest in energy and the most prominent are 5.3 at 4.8 eV, 2.9 at 7.7 eV, 2.5 at 8.4 eV and 2.8 at 10.6 eV."]}, "run_times": {"this_property": ["HSE06 single point with band energies (10 atoms, 24 k-points, bands at 4 k-points): 13 s on 16 vCPUs (Intel Xeon).", "r²SCAN+rVV10 single point with independent-particle optics (10 atoms, 72 k-points, 36-point k-mesh for the optics, 88 bands, k·p interpolation between the k-points): 33 s on 4 vCPUs (Intel Xeon).", "r²SCAN+rVV10 single point with independent-particle optics (10 atoms, 72 k-points, 1 k-point for the optics, 23 empty bands): 22 s on 4 vCPUs (Intel Xeon).", "Together these used 7.1 vCPU-minutes."]}}